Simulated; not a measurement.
{"formula": "MgZr2O5", "space_group": "Cmcm", "property": "electric field gradients and quadrupole couplings", "method": {"name": "r²SCAN", "program": "dft", "known_error": "In our tests on 74 crystals, 83 quadrupole couplings of various elements lay typically 10% from the measured ones, and within 25% four times in five, though small ones can be far off."}, "notes": ["The gradients are for atoms at rest. Vzz is the tensor's principal value of largest size. A coupling is the size of eQVzz/h, for the isotope's tabulated quadrupole moment Q (Stone, IAEA, INDC(NDS)-0833, 2021). A site's number counts its element's sites in the structure's order.", "The remaining notes are on the crystal's structure and ground state.", "The gap in r²SCAN is typically 20 to 30% too narrow, by our tests."], "structure": {"cell": {"a": 3.975, "b": 10.375, "c": 10.458}, "sites": [["Mg", "4c", 0, 0.185, 0.25], ["Zr", "8f", 0, 0.1369, 0.5691], ["O", "4c", 0, 0.769, 0.25], ["O", "8f", 0, 0.0486, 0.1138], ["O", "8f", 0, 0.3048, 0.069]], "relaxed_in": "r²SCAN", "starting_structure": "a calculated one from the Open Quantum Materials Database"}, "values": {"sites": {"Mg": {"Vzz_1e21_V_per_m2": 0.88, "asymmetry": 0.32, "Vzz_axis": "along a", "isotope": "25Mg", "quadrupole_coupling_size_MHz": 4.22, "highest_NQR_line_MHz": 1.24}, "Zr": {"Vzz_1e21_V_per_m2": -4.18, "asymmetry": 0.65, "isotope": "91Zr", "quadrupole_coupling_size_MHz": 17.8, "highest_NQR_line_MHz": 4.99}, "O1": {"Vzz_1e21_V_per_m2": 1.07, "asymmetry": 0.29, "isotope": "17O", "quadrupole_coupling_size_MHz": 0.661, "highest_NQR_line_MHz": 0.195}, "O2": {"Vzz_1e21_V_per_m2": 1.42, "asymmetry": 0.79, "isotope": "17O", "quadrupole_coupling_size_MHz": 0.88, "highest_NQR_line_MHz": 0.241}, "O3": {"Vzz_1e21_V_per_m2": -1.26, "asymmetry": 0.17, "isotope": "17O", "quadrupole_coupling_size_MHz": 0.78, "highest_NQR_line_MHz": 0.233}}}, "ground_state": {"method": "r²SCAN", "program": "dft", "energy_above_hull_meV_per_atom": 54, "magnetic_order": "none"}, "run_times": {"this_property": ["r²SCAN single point with electric field gradients (16 atoms, 180 k-points): 13 s on 4 vCPUs (AMD EPYC)."]}}